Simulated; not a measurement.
{"formula": "BiPO4", "space_group": "P2_1/m", "property": "phonon spectrum", "method": {"name": "harmonic phonons by finite displacements in r²SCAN", "program": "The DFT code for the forces and phonopy 4.13 for the interpolation, with our own scripts for the force constants and sums", "known_error": "In our tests of r²SCAN on insulators without moments, the highest optical frequency at Γ, without any longitudinal shift, was typically 1.3% from the measured one (91 crystals) and the entropy at 298 K 1.2% (62), with nine in ten within about 6 and 4%, but one soft polar mode was 30% too low."}, "notes": ["The force constants are from frozen waves at 12 distinct wavevectors, on a superlattice that is at least 12 Å across.", "The LO–TO splitting is from Born charges and ε∞ found by perturbation theory with r²SCAN.", "The optical frequencies at Γ are without the shift of the longitudinal modes.", "The sums over the modes are given whether or not the crystal survives to each temperature, and leave out anharmonicity and thermal expansion.", "An instability between the calculated wavevectors could be missed, as could a weak one to a uniform strain.", "The Debye temperature is that of a Debye spectrum with the same mean frequency, and can lie far from the usual one, which rests on the sound waves.", "The dispersion's lines are in the reciprocal axes of the conventional cell, and run from Γ up to the wave that doubles the primitive cell. A point with * is interpolated, which is least sure for the lowest branches, and can make a real mode imaginary. At ζ = 0 the longitudinal modes have their shift for that direction.", "Wavevectors q are in the reciprocal axes of the conventional cell.", "The vibrations are calculated without spin–orbit coupling, which can shift them with such heavy atoms.", "The remaining notes are on the crystal's structure and ground state.", "With spin–orbit coupling a gap in r²SCAN is usually too narrow, so it needn't be nearer the real one than the gap without."], "values": {"has_imaginary_modes": false, "highest_frequency_cm-1": 1163, "optical_frequencies_at_gamma_cm-1": [51, 70, 96, 103, 133, 142, 145, 157, 163, 175, 177, 206, 230, 233, 237, 334, 345, 478, 484, 507, 537, 537, 551, 603, 604, 957, 957, 965, 980, 989, 999, 1050, 1065], "highest_longitudinal_frequency_at_gamma_cm-1": 1163, "frequencies_at_zone_boundary_cm-1": {"q = (0, 1/2, 0)": [33, 33, 54, 54, 95, 95, 137, 137, 147, 147, 169, 169, 200, 200, 230, 230, 264, 264, 340, 340, 482, 482, 536, 536, 537, 537, 604, 604, 960, 960, 988, 988, 1026, 1026, 1074, 1074], "q = (1/2, 0, 0)": [50, 62, 74, 82, 104, 116, 121, 124, 126, 139, 163, 164, 206, 243, 244, 257, 286, 294, 333, 362, 447, 450, 518, 532, 534, 537, 625, 635, 963, 964, 965, 973, 996, 1009, 1060, 1145], "q = (1/2, 0, 1/2)": [53, 61, 67, 76, 83, 86, 97, 115, 126, 148, 172, 173, 182, 195, 222, 235, 274, 277, 345, 375, 470, 491, 512, 541, 542, 558, 614, 616, 962, 964, 968, 973, 996, 1012, 1054, 1091], "q = (0, 0, 1/2)": [54, 67, 75, 85, 91, 110, 137, 137, 142, 150, 159, 168, 171, 230, 238, 262, 320, 328, 346, 353, 437, 459, 514, 531, 532, 540, 632, 639, 965, 966, 967, 971, 1002, 1015, 1041, 1143], "q = (1/2, 1/2, 0)": [62, 62, 72, 72, 109, 109, 136, 136, 152, 152, 187, 187, 234, 234, 260, 260, 290, 290, 352, 352, 448, 448, 521, 521, 537, 537, 628, 628, 960, 960, 988, 988, 1006, 1006, 1097, 1097], "q = (1/2, 1/2, 1/2)": [63, 63, 78, 78, 97, 97, 111, 111, 152, 152, 174, 174, 208, 208, 249, 249, 275, 275, 362, 362, 480, 480, 525, 525, 551, 551, 614, 614, 962, 962, 983, 983, 1033, 1033, 1048, 1048], "q = (0, 1/2, 1/2)": [70, 70, 73, 73, 120, 120, 141, 141, 153, 153, 172, 172, 233, 233, 247, 247, 327, 327, 352, 352, 443, 443, 530, 530, 531, 531, 633, 633, 962, 962, 989, 989, 1017, 1017, 1081, 1081]}, "dispersion_cm-1": {"(ζ, 0, 0)": {"ζ = 0": [0, 0, 0, 51, 70, 96, 103, 133, 142, 157, 160, 175, 177, 183, 206, 230, 237, 297, 334, 345, 478, 487, 507, 537, 545, 551, 603, 632, 957, 960, 965, 980, 989, 1022, 1050, 1144], "ζ = 1/4*": [34, 41, 62, 84, 87, 92, 110, 125, 138, 148, 161, 168, 205, 210, 218, 248, 264, 291, 332, 355, 465, 466, 511, 532, 542, 546, 615, 636, 959, 963, 964, 977, 994, 1016, 1053, 1142], "ζ = 1/2": [50, 62, 74, 82, 104, 116, 121, 124, 126, 139, 163, 164, 206, 243, 244, 257, 286, 294, 333, 362, 447, 450, 518, 532, 534, 537, 625, 635, 963, 964, 965, 973, 996, 1009, 1060, 1145]}, "(0, ζ, 0)": {"ζ = 0": [0, 0, 0, 51, 70, 96, 133, 142, 145, 157, 163, 172, 175, 204, 230, 233, 237, 274, 335, 345, 478, 484, 517, 537, 537, 551, 603, 604, 957, 965, 980, 989, 999, 1050, 1065, 1082], "ζ = 1/4*": [17, 31, 42, 65, 67, 99, 133, 141, 145, 156, 160, 177, 184, 203, 228, 232, 250, 270, 336, 344, 479, 484, 523, 537, 537, 548, 604, 604, 956, 964, 986, 989, 1006, 1043, 1067, 1080], "ζ = 1/2": [33, 33, 54, 54, 95, 95, 137, 137, 147, 147, 169, 169, 200, 200, 230, 230, 264, 264, 340, 340, 482, 482, 536, 536, 537, 537, 604, 604, 960, 960, 988, 988, 1026, 1026, 1074, 1074]}, "(0, 0, ζ)": {"ζ = 0": [0, 0, 0, 51, 70, 96, 103, 133, 142, 157, 162, 175, 177, 206, 223, 230, 237, 312, 334, 345, 478, 488, 507, 537, 540, 551, 603, 639, 957, 960, 965, 980, 989, 1016, 1050, 1148], "ζ = 1/4*": [37, 45, 64, 82, 90, 109, 119, 124, 141, 144, 162, 172, 189, 205, 234, 249, 276, 317, 340, 350, 459, 475, 510, 533, 534, 547, 617, 642, 959, 963, 970, 977, 991, 1017, 1046, 1145], "ζ = 1/2": [54, 67, 75, 85, 91, 110, 137, 137, 142, 150, 159, 168, 171, 230, 238, 262, 320, 328, 346, 353, 437, 459, 514, 531, 532, 540, 632, 639, 965, 966, 967, 971, 1002, 1015, 1041, 1143]}}, "density_of_states": {"bin_width_cm-1": 100, "percent_of_modes": [14, 22, 13, 7, 6, 11, 6, 0, 0, 12, 8, 2]}, "mean_frequency_cm-1": 442, "mean_frequency_by_element_cm-1": {"Bi": 100, "P": 633, "O": 480}, "debye_temperature_of_the_mean_frequency_K": 848, "widest_gap_cm-1": 300, "branch_groups": [{"branches": 20, "range_cm-1": [0, 375], "kinetic_energy_percent": {"O": 61, "Bi": 30}}, {"branches": 2, "range_cm-1": [437, 491], "kinetic_energy_percent": {"O": 97}}, {"branches": 4, "range_cm-1": [507, 558], "kinetic_energy_percent": {"O": 75, "P": 24}}, {"branches": 2, "range_cm-1": [601, 655], "kinetic_energy_percent": {"O": 72, "P": 27}}, {"branches": 8, "range_cm-1": [955, 1163], "kinetic_energy_percent": {"O": 69, "P": 31}}], "zero_point_energy_meV_per_atom": 82.2, "vibrational_free_energy_meV_per_atom": {"50 K": 82, "100 K": 80, "200 K": 68, "298 K": 51, "600 K": -37, "1000 K": -206}, "vibrational_entropy_J_per_K_mol_atoms": {"50 K": 2.2, "100 K": 6.6, "200 K": 14.4, "298 K": 20.6, "600 K": 34.4, "1000 K": 46.1}, "isochoric_heat_capacity_J_per_K_mol_atoms": {"50 K": 4.2, "100 K": 8.7, "200 K": 13.9, "298 K": 17.2, "600 K": 21.9, "1000 K": 23.7}, "isochoric_specific_heat_at_298_K_J_per_g_K": 0.339, "mean_on_site_force_constant_N_per_m": {"Bi": 183, "P": 970, "O": 315}, "rms_displacement_along_one_axis_at_298_K_Å": {"Bi": 0.085, "P": 0.076, "O": 0.107}, "rms_displacement_along_one_axis_at_0_K_Å": {"Bi": 0.032, "P": 0.04, "O": 0.062}, "rms_displacement_by_axis_at_298_K_Å": {"Bi": {"a": 0.085, "b": 0.085, "c": 0.085}, "P": {"a": 0.08, "b": 0.075, "c": 0.075}, "O": {"a": 0.11, "b": 0.113, "c": 0.102}}}, "measured": ["Measured on BiPO4 (P21/c): highest zone-centre phonon 1076 cm⁻¹ (FTIR of powder).", "Measured on BiPO4 (monoclinic, P21/c): standard entropy 123 J/(mol K).", "Measured on BiPO4 (monoclinic, P21/c): standard entropy 123 J/(mol K), or 20.5 J/(K·mol of atoms)."], "structure": {"cell": {"a": 4.729, "b": 7.104, "c": 4.883, "beta": 96.69}, "sites": [["Bi", "2e", 0.1628, 0.25, 0.1396], ["P", "2e", 0.6934, 0.25, 0.6258], ["O", "2e", 0.3676, 0.25, 0.6048], ["O", "2e", 0.764, 0.25, 0.3238], ["O", "4f", 0.174, 0.5801, 0.2095]], "relaxed_in": "r²SCAN", "starting_structure": "a measured one from the Crystallography Open Database"}, "ground_state": {"method": "r²SCAN", "program": "dft", "energy_above_hull_meV_per_atom": 0, "magnetic_order": "none"}, "notes_on_the_results": {"notes": ["The zone's boundary is listed only where a wave doubles the cell. The softest mode there has 69% of its kinetic energy on Bi, 21% on O and 10% on P.", "The remaining notes are on the crystal's structure and ground state.", "Without spin–orbit coupling, a wide gap in r²SCAN of an oxide of Bi is typically within about 10% of the measured edge of absorption."]}, "run_times": {"this_property": ["r²SCAN single point, 92 runs: from 11 s (12 atoms, 64 k-points) to 35 s (24 atoms, 32 k-points) on 4 vCPUs (AMD EPYC), summing to 35 min.", "r²SCAN single point, 40 runs (48 atoms, 16 k-points): 19 to 33 s each on 16 vCPUs (AMD EPYC), summing to 17 min.", "r²SCAN DFPT permittivity and Born charges with their ground state (12 atoms, 60 k-points, further k-points of its own for the field's response): 12 s on 16 vCPUs (AMD EPYC).", "phonopy, phonon spectrum and thermal properties from given force constants (12 atoms): 3 s on 4 vCPUs (AMD EPYC).", "phonopy, phonon density of states from given force constants (12 atoms): 2 s on 4 vCPUs (AMD EPYC).", "phonopy, phonon dispersion from given force constants (12 atoms): 2 s on 4 vCPUs (AMD EPYC).", "Together these used 6.9 vCPU-hours."]}}